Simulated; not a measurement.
{"formula": "IrSi", "space_group": "Pnma", "property": "relaxed structure and ground state", "method": {"name": "PBE", "program": "dft", "in_general": "The crystal is relaxed with density functional theory in a plane-wave PAW code, using PBE, a GGA functional, with spin. DFT starts from a learned potential's guess (PET-MAD or PET-OMat) where that lies near the starting structure, and from the starting structure too where the guess goes far. A few collinear magnetic orders are tried wherever a moment survives, and the relaxation keeps the starting symmetry unless such an order lowers it. All this is at 0 K, for perfectly ordered crystals, without zero-point energy, spin–orbit coupling, a Hubbard U or long-range dispersion forces."}, "values": {"volume_Å3_per_atom": 14.39, "density_g_per_cm3": 12.71, "formation_energy_eV_per_atom": -0.68, "band_gap_eV": 0.0, "magnetic_order": "none"}, "structure": {"cell": {"a": 5.573, "b": 3.278, "c": 6.304}, "sites": [["Ir", "4c", 0.0024, 0.25, 0.2051], ["Si", "4c", 0.1821, 0.25, 0.5634]], "relaxed_in": "PBE", "starting_structure": "a measured one from the Crystallography Open Database", "before_relaxation": {"space_group": "Pnma", "cell": {"a": 5.558, "b": 3.211, "c": 6.273}, "sites": [["Ir", "4c", 0.005, 0.25, 0.2], ["Si", "4c", 0.19, 0.25, 0.57]]}}, "measured": ["Measured at an unlisted temperature: a = 5.558 Å, b = 3.211 Å and c = 6.273 Å (Korst et al., Journal of Physical Chemistry 61, 1541, 1957; COD 1527672). The relaxed volume is 2.9% larger. In the measured cell, the relaxed fractional coordinates put every atom within 0.06 Å of its measured place."], "notes_on_the_results": {"notes": ["Relaxed IrSi: space group Pnma, 8 atoms in the primitive cell, 14.39 Å³ per atom, 12.71 g/cm³", "Neighbours: Ir has 6 Si at 2.42 to 2.56 Å and 4 Ir (2 at 2.84 and 2 at 3.06 Å). Si has 6 Ir at 2.42 to 2.56 Å and 2 Si at 2.73 Å.", "Formation energy: −0.680 eV per atom, from fcc Ir (space group Fm-3m) and Si (space group Fd-3m).", "Magnetism: no moments. No lower state came from starting with parallel spins.", "Band gap (PBE): none, so it is a metal. The density of states at the Fermi level, averaged over about 0.1 eV, is 0.40 per eV per atom."]}, "run_times": {"this_calculation": ["PBE single point, 5 runs (8 atoms): from 6 s (90 k-points, spin-polarised) to 14 s (792 k-points) on 4 vCPUs (AMD EPYC), summing to 43 s.", "PBE relaxation (8 atoms, 320 k-points, 9 steps): 16 s on 4 vCPUs (AMD EPYC).", "PBE relaxation (8 atoms, 792 k-points, 6 steps): 9 s on 16 vCPUs (AMD EPYC).", "PBE single point with band energies (8 atoms, 400 k-points, bands at 325 k-points): 16 s on 4 vCPUs (AMD EPYC).", "Together these used 7.4 vCPU-minutes."]}}